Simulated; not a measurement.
{"formula": "C16H17NO", "space_group": "P2_1", "property": "refractive index and optical absorption", "method": {"name": "r²SCAN+rVV10 by independent particles, moved to HSE06's gap, without excitons, local fields, phonons or spin–orbit coupling", "program": "dft", "known_error": "In our tests on three crystals of molecules or rare-gas atoms the refractive index was 6 to 9% too high, partly because their relaxed cells are denser than the measured ones."}, "notes": ["The onsets rest on HSE06's gap, which is too narrow in such crystals, and leave out excitons, which lower a real edge and so take back much of that error, or reverse it. In our two tests, that gap lay 0.3 and 0.4 eV above the measured edge of absorption.", "The remaining notes are on the crystal's structure and ground state.", "In a crystal of molecules, the gap in r²SCAN+rVV10 was typically 35 to 45% narrower than by G₀W₀ in our tests."], "values": {"refractive_index_at_long_wavelengths": 1.74, "electronic_permittivity": 3.02, "refractive_index_at_589_nm": 1.77, "refractive_index_at_589_nm_by_polarisation": {"at 19° from a": 1.72, "at 41° from c": 1.79, "along b": 1.81}, "birefringence_at_long_wavelengths": 0.076, "birefringence_at_589_nm": 0.083, "abbe_number": 30, "onset_of_direct_absorption_at_1_per_μm_eV": 5.07, "onset_above_band_gap_eV": 0.05, "onset_of_direct_absorption_at_10_per_μm_eV": 5.63, "direct_absorption_at_589_nm_per_μm": 0, "efficiency_of_an_ideal_solar_cell_0.5_μm_thick_by_direct_absorption_percent": 0.0}, "structure": {"cell": {"a": 7.674, "b": 10.094, "c": 8.378, "beta": 111.82}, "sites": [["C", "2a", -0.0132, 0, 0.259], ["C", "2a", 0.0837, 0.7321, 0.7464], ["C", "2a", 0.0901, 0.2545, 0.3822], ["C", "2a", 0.1371, 0.6043, 0.8077], ["C", "2a", 0.163, 0.0231, 0.3864], ["C", "2a", 0.2054, 0.6127, 0.4245], ["C", "2a", 0.2162, 0.1507, 0.4504], ["C", "2a", 0.2516, 0.1398, 0.9745], ["C", "2a", 0.2493, 0.6022, 0.2603], ["C", "2a", 0.2729, 0.1209, 0.8184], ["C", "2a", 0.3356, 0.2484, 0.0769], ["C", "2a", 0.379, 0.2086, 0.762], ["C", "2a", 0.4057, 0.184, 0.5926], ["C", "2a", 0.4409, 0.3359, 0.0214], ["C", "2a", 0.4533, 0.5703, 0.3789], ["C", "2a", 0.4638, 0.3162, 0.8661], ["H", "2a", 0.0531, 0.3999, 0.7879], ["H", "2a", 0.085, 0.5585, 0.43], ["H", "2a", 0.1289, 0.354, 0.4315], ["H", "2a", 0.18, 0.8138, 0.7982], ["H", "2a", 0.1679, 0.0712, 1.0159], ["H", "2a", 0.1808, 0.5188, 0.1778], ["H", "2a", 0.198, 0.7148, 0.4631], ["H", "2a", 0.2049, 0.0375, 0.7377], ["H", "2a", 0.2743, 0.5869, 0.9063], ["H", "2a", 0.2284, 0.6916, 0.1827], ["H", "2a", 0.2577, 0.9399, 0.4338], ["H", "2a", 0.318, 0.2651, 0.1979], ["H", "2a", 0.4249, 0.3797, 0.5478], ["H", "2a", 0.4655, 0.5996, 0.6331], ["H", "2a", 0.4533, 0.8853, 0.175], ["H", "2a", 0.5053, 0.4217, 0.0986], ["H", "2a", 0.5117, 0.4802, 0.3463], ["O", "2a", 0.4876, 0.2936, 0.5427], ["N", "2a", 0.3888, 0.5488, 0.5249]], "relaxed_in": "r²SCAN+rVV10", "starting_structure": "a measured one from the Crystallography Open Database"}, "ground_state": {"method": "r²SCAN+rVV10", "program": "dft", "energy_above_hull_meV_per_atom": 181, "magnetic_order": "none"}, "notes_on_the_results": {"notes": ["Every transition is moved up by 0.99 eV, which makes the least direct gap 5.02 eV, as in HSE06. That is also its band gap, to within 0.02 eV.", "The transition across r²SCAN+rVV10's least direct gap, at Γ, is weak: its Kane energy 2|p|²/m is 0.01 eV, as a mean over polarisations. The first transition at that point whose mean Kane energy is 1 eV or more lies 0.68 eV higher.", "Some polarisation reaches 1 per μm at 5.04 eV, and at 5.15 eV all of them do, a spread of 0.11 eV. The first polarisation lies at 4° from c and the last along b, 90° apart.", "Up to 12 eV, the mean ε₂, smoothed by 0.1 eV, has a peak of 7.0 at 6.2 eV.", "The remaining notes are on the crystal's structure and ground state.", "Its volume ends 8% smaller than in the measured structure from which it began. The calculation leaves out thermal and zero-point expansion."]}, "run_times": {"this_property": ["HSE06 single point with band energies (70 atoms, 8 k-points, bands at 5 k-points): 75 s on 16 vCPUs (Intel Xeon).", "r²SCAN+rVV10 single point with independent-particle optics (70 atoms, 36 k-points, 248 bands, k·p interpolation between the k-points): 1.8 min on 16 vCPUs (Intel Xeon).", "r²SCAN+rVV10 single point with independent-particle optics (70 atoms, 36 k-points, 1 k-point for the optics, 101 empty bands): 61 s on 16 vCPUs (Intel Xeon).", "Together these used 65 vCPU-minutes."]}}